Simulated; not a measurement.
{"conductor": "NiAl (CsCl type)", "boundary": "Σ7 (321)[-111] symmetric tilt boundary", "disorientation_deg": 38.2, "guest": "Ni in place of Al", "series": ["The resistance that guests add to the Σ7 (321)[-111] symmetric tilt boundary of NiAl (CsCl type)", "The resistance that Ni adds to conductors' grain boundaries"], "method": "Landauer transmission at zero bias between two semi-infinite perfect crystals, from plane-wave PAW DFT in our DFT code, in r²SCAN, PBEsol and LAK (the meta-GGA of Lebeda, Aschebrock and Kümmel), all on one structure. The junction's potential comes from a slab of 132 atoms, with about 15 Å or more of each crystal, k-points that span 38 Å or more, a Gaussian smearing of 0.1 eV and no search for lower electronic states. Each crystal's potential comes from a bulk run of its own. The plane waves fade out smoothly around 480 eV in r²SCAN, 360 eV in PBEsol and 570 eV in LAK. The conductance per area, G, is averaged over the electrons' energies at 300 K, with the atoms at rest, and is summed over 525 inequivalent k-points in r²SCAN, which the program refined. With G₁ and G₂ the perfect crystals' ballistic conductances, the specific resistance is 1/G − (1/G₁ + 1/G₂)/2, a formula that takes the arriving electrons' directions to be randomised. 1 fΩ m² is 10⁻¹⁵ Ω m². Those sizes and methods are of the cell with 3.26 guests per nm². The clean boundary has the same cutoffs, in its own repeat.", "structure_found_by": "The clean boundary is flat, ordered and at 0 K. 787 trials on interatomic potentials, ranked by the learned potential PET-MAD, proposed its forms, at the crystal's own composition. r²SCAN relaxed the best in a periodic bicrystal, whose boundaries are about 13 Å apart, and this is the lowest that ended soundly, or the simplest that ties with it. It was then set between two perfect crystals at r²SCAN's lattice, which were held at the offset of that bicrystal's grains, and r²SCAN relaxed the 20 Å between them again, in a slab with about 7 Å or more of each. At 1.09 guests per nm², a learned potential proposed the guest's sites, r²SCAN relaxed 7 of them, and the lowest sound one was taken. Each denser cell starts from that site in a smaller repeat, with no new search, so it needn't be the lowest form at its coverage, and whether it would form wasn't calculated. Every cell was relaxed as a bicrystal with guests at one of its two boundaries, whose grains could part and slide, and then between perfect crystals as the clean one was. The guests are an ordered array, and not a random one. The dilute guest had no moment over 0.1 μB, so no cell has spin.", "tests": "On 15 ordered grain boundaries in 11 conductors, 25 Å of each crystal in the slab changed the resistance by at most 0.5%. Relaxing a region about 10 Å thicker around each of those boundaries changed its resistance by at most 2%. As a second code, SIESTA with TBtrans repeated 200 of our smaller ordered boundaries in PBEsol, on the same structures and by the same formula. Of those, 95 had a guest, and 183 were drawn at random. It gave no result on 2 more. Our DFT code's whole resistance differed from SIESTA's by a median 1.3%, and by at most 20%. In seven null tests, in which the guest was the host's own atom in a shaken supercell, the resistance came within 1.5% of the clean boundary's, and our margin for a real change is twice that. Without the refined run, what the guests add in the main method moved by a median 0.2% of the clean boundary's resistance, and by at most 3%, in 51 cells of 19 cases. A null test at copper's coherent twin was then 3.6% off, so without that run the margin is 7% at a boundary that reflects under a tenth.", "lab_check": "We found no usable measurement of what a known amount of an impurity adds to a boundary's resistance. On elemental metals' clean boundaries this method missed its lab check, as in earlier studies, since real polycrystals resisted up to several times as much.", "the_dilute_site": {"about": "In r²SCAN, PBEsol and RPBE, on r²SCAN's structures, scaled to each method's lattice, at a fixed length and at 0 K. A negative energy favours the boundary over the guest's lowest such site in the bulk. In 20 tests, twice the area moved such an energy by about 0.04 eV on average (3 to 6% of the mean size), and by 0.2 eV at most. The lab check above isn't of these energies.", "sort": "in place of Al", "distance_from_the_boundary's_plane_A": 2.04, "segregation_energy_eV": {"r²SCAN": -0.52, "PBEsol": -0.5, "RPBE": -0.46}}, "by_coverage": [{"guests_per_nm2": 1.09, "guests'_spacing_along_their_rows_and_between_those_A": [9.1, 10.1], "doubts": ["Some of these results are doubtful; see the notes after them."], "results": {"r²SCAN": {"specific_resistance_fOhm_m2": 0.776, "conductance_per_fOhm_m2": 0.5767, "perfect_crystal's_ballistic_conductance_per_fOhm_m2": 1.04, "percent_of_channels_reflected": 44.8, "program's_estimate_of_the_k_sum's_error_in_the_conductance_percent": 0.7}, "PBEsol": {"specific_resistance_fOhm_m2": 0.744, "conductance_per_fOhm_m2": 0.5888, "perfect_crystal's_ballistic_conductance_per_fOhm_m2": 1.05, "percent_of_channels_reflected": 43.8, "program's_estimate_of_the_k_sum's_error_in_the_conductance_percent": 0.6}, "LAK": {"specific_resistance_fOhm_m2": 0.832, "conductance_per_fOhm_m2": 0.5583, "perfect_crystal's_ballistic_conductance_per_fOhm_m2": 1.04, "percent_of_channels_reflected": 46.5, "program's_estimate_of_the_k_sum's_error_in_the_conductance_percent": 0.7}}, "clean_boundary's_specific_resistance_fOhm_m2": {"r²SCAN": 0.739, "PBEsol": 0.709, "LAK": 0.79}, "added_resistance_fOhm_m2": {"r²SCAN": 0.037, "PBEsol": 0.035, "LAK": 0.041}, "added_as_percent_of_the_clean": {"r²SCAN": 5, "PBEsol": 5, "LAK": 5}, "agreement": "All 3 methods with a value have it raise the resistance, by 5%.", "in_r²SCAN": {"guest's_neighbours_within_1.25_times_its_shortest_bonds_A": {"Al": [2.43, 2.56, 2.69, 2.69, 2.82, 2.99], "Ni": [2.44, 2.46, 2.49, 2.5, 2.54, 2.54, 2.58]}, "widening_over_the_clean_boundary_A": -0.04, "grains'_slide_from_the_start_A": 0.03, "largest_change_in_a_distance_under_3.5_A_from_the_start_A": 0.22, "guest's_Bader_charge_e": -0.58}, "notes_on_the_results": {"doubts": ["In r²SCAN and PBEsol and LAK this cell or the clean one lacks the second, refined self-consistent run, so their difference is less sure.", "An atom moved by 0.3 Å in the last relaxation, so this form differs from the bicrystal's."]}}, {"guests_per_nm2": 3.26, "guests'_spacing_along_their_rows_and_between_those_A": [5.0, 6.2], "doubts": ["Some of these results are doubtful; see the notes after them."], "results": {"r²SCAN": {"specific_resistance_fOhm_m2": 0.795, "conductance_per_fOhm_m2": 0.571, "perfect_crystal's_ballistic_conductance_per_fOhm_m2": 1.05, "percent_of_channels_reflected": 45.4, "program's_estimate_of_the_k_sum's_error_in_the_conductance_percent": 0.6}, "PBEsol": {"specific_resistance_fOhm_m2": 0.768, "conductance_per_fOhm_m2": 0.5812, "perfect_crystal's_ballistic_conductance_per_fOhm_m2": 1.05, "percent_of_channels_reflected": 44.6, "program's_estimate_of_the_k_sum's_error_in_the_conductance_percent": 0.6}, "LAK": {"specific_resistance_fOhm_m2": 0.842, "conductance_per_fOhm_m2": 0.5553, "perfect_crystal's_ballistic_conductance_per_fOhm_m2": 1.04, "percent_of_channels_reflected": 46.7, "program's_estimate_of_the_k_sum's_error_in_the_conductance_percent": 0.6}}, "clean_boundary's_specific_resistance_fOhm_m2": {"r²SCAN": 0.739, "PBEsol": 0.709, "LAK": 0.79}, "added_resistance_fOhm_m2": {"r²SCAN": 0.056, "PBEsol": 0.059, "LAK": 0.051}, "added_as_percent_of_the_clean": {"r²SCAN": 8, "PBEsol": 8, "LAK": 6}, "agreement": "All 3 methods with a value have it raise the resistance, by 6% to 8%.", "in_r²SCAN": {"guest's_neighbours_within_1.25_times_its_shortest_bonds_A": {"Ni": [2.38, 2.43, 2.52, 2.54, 2.56, 2.58, 2.67], "Al": [2.41, 2.48, 2.58, 2.6, 2.93]}, "widening_over_the_clean_boundary_A": -0.15, "grains'_slide_from_the_start_A": 0.07, "largest_change_in_a_distance_under_3.5_A_from_the_start_A": 0.21, "guest's_Bader_charge_e": -0.75}, "notes_on_the_results": {"doubts": ["In r²SCAN and PBEsol and LAK this cell or the clean one lacks the second, refined self-consistent run, so their difference is less sure."]}}], "the_boundary": {"about": "In r²SCAN, for the clean boundary in the periodic bicrystal. A bond joins unlike atoms within 3.1 Å. An atom is disturbed if its neighbours lie, as a root mean square, over a tenth of the shortest bond from their places in either grain.", "lattice_constants_A": [2.864, 2.864, 2.864], "energy_J_m2": 1.101, "excess_volume_A3_per_A2": 0.23, "repeat's_area_A2": 30.7, "the_boundary's_plane_is": "no mirror or glide plane", "disturbed_atoms_per_nm2": 52.1, "net_bonds_missing_per_nm2": 16.3, "shortest_distances_A": {"bicrystal": {"Al–Al": 2.64, "Al–Ni": 2.34, "Ni–Ni": 2.56}, "bulk": {"Al–Al": 2.86, "Al–Ni": 2.48, "Ni–Ni": 2.86}}}, "structure_at_3.26_guests_per_nm2": {"guest's_place_among_the_atoms_between_counted_from_0": 31, "repeat_in_the_plane_A": [[4.9602, 0.0, 0.0], [1.6534, 6.1864, 0.0]], "lower_crystal": {"fills_the_heights_below_A": 3.18, "vectors_A": [[-4.9602, 0.0, 0.0], [-1.6534, -6.1864, 0.0], [1.6534, 2.2094, 0.7654]], "atoms_A": [["Ni", 4.871, 4.329, 6.624], ["Al", 5.698, 4.771, 8.92]]}, "atoms_between_A": [["Al", 2.389, 1.681, 3.562], ["Ni", 4.87, 1.682, 3.562], ["Al", 4.045, 3.889, 4.329], ["Ni", 1.563, 3.887, 4.339], ["Al", 5.691, 6.099, 5.09], ["Ni", 3.205, 6.099, 5.078], ["Al", 0.733, 2.116, 5.868], ["Ni", 3.213, 2.131, 5.856], ["Ni", 4.889, 4.322, 6.627], ["Al", 2.401, 4.335, 6.631], ["Al", 2.361, 0.352, 7.346], ["Ni", 4.824, 0.335, 7.398], ["Al", 4.05, 2.56, 8.154], ["Ni", 1.572, 2.597, 8.177], ["Ni", 3.302, 4.759, 8.918], ["Al", 5.744, 4.788, 8.981], ["Ni", 3.123, 0.771, 9.591], ["Al", 0.697, 0.732, 9.622], ["Ni", 4.925, 3.034, 10.429], ["Al", 2.429, 3.11, 10.467], ["Al", 4.147, 5.163, 11.438], ["Ni", 1.607, 1.243, 11.704], ["Al", 4.074, 1.182, 11.721], ["Ni", 1.724, 5.185, 11.815], ["Ni", 3.288, 3.219, 12.736], ["Al", 5.713, 3.19, 12.849], ["Ni", 5.077, 0.953, 13.803], ["Al", 2.551, 1.128, 13.883], ["Ni", 5.02, 5.019, 14.288], ["Al", 2.532, 4.87, 14.322], ["Ni", 3.83, 2.805, 15.137], ["Ni", 1.247, 2.794, 15.17], ["Al", 4.262, 0.515, 15.955], ["Ni", 1.73, 0.433, 15.972], ["Al", 4.363, 4.522, 16.646], ["Ni", 1.854, 4.541, 16.739], ["Al", 2.655, 2.319, 17.306], ["Ni", 5.156, 2.319, 17.41], ["Ni", 3.42, 0.116, 18.208], ["Al", 0.958, 0.099, 18.237], ["Ni", 3.451, 4.063, 18.941], ["Al", 5.931, 4.092, 18.968], ["Ni", 1.813, 1.894, 19.669], ["Al", 4.287, 1.88, 19.7], ["Al", 4.265, 5.853, 20.489], ["Ni", 1.779, 5.863, 20.509], ["Al", 2.625, 3.645, 21.242], ["Ni", 5.1, 3.639, 21.245], ["Al", 0.982, 1.441, 22.001], ["Ni", 3.461, 1.44, 22.008], ["Al", 5.93, 5.41, 22.781], ["Ni", 3.451, 5.415, 22.778]], "upper_crystal": {"fills_the_heights_above_A": 23.159, "vectors_A": [[4.9602, 0.0, 0.0], [1.6534, 6.1864, 0.0], [-1.6534, -2.2094, 0.7654]], "atoms_A": [["Ni", 5.115, 2.317, 17.419], ["Al", 4.288, 1.876, 19.715]]}}, "run_times": ["r²SCAN relaxation between two leads, in our DFT code (88 atoms): 15 s on one H200.", "r²SCAN relaxation of a bicrystal and its third vector, in our DFT code, 2 runs (204 atoms): 145 to 167 s each on 32 vCPUs (AMD EPYC, AMD EPYC 9755).", "r²SCAN relaxation between two leads, in our DFT code, 2 runs (88 to 264 atoms): 276 to 1,717 s each on 32 vCPUs (Intel Xeon).", "r²SCAN transmission in our DFT code (396 atoms): 350 s on one H100.", "PBEsol transmission in our DFT code (396 atoms): 338 s on one H100.", "LAK transmission in our DFT code (396 atoms): 852 s on one H100.", "r²SCAN transmission in our DFT code, 2 runs (132 atoms): 1,456 to 1,611 s each on 32 vCPUs (AMD EPYC 9755).", "PBEsol transmission in our DFT code, 2 runs (132 atoms): 556 to 1,273 s each on 32 vCPUs (AMD EPYC, AMD EPYC 9755).", "LAK transmission in our DFT code, 2 runs (132 atoms): 1,675 to 3,815 s each on 32 vCPUs (AMD EPYC, AMD EPYC 9755).", "r²SCAN relaxation of a bicrystal and its third vector, in our DFT code, 2 runs (68 atoms): 200 to 216 s each on 16 vCPUs (Intel Xeon, Intel Xeon Platinum 8124M)."]}